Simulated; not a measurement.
{"formula": "La5Co2Au", "space_group": "I4/mcm", "property": "orbital make-up of the electronic states", "method": {"name": "r²SCAN, with Löwdin's projections of the states", "program": "our DFT code", "known_error": "In our tests on 61 crystals, our DFT code and VASP agreed within 0.05 eV on a centre and 1 point on a share nine times in ten, but another choice of orbitals often changes a share by 10 to 60% of itself, and typically moves a centre by 0.1 eV, or by 0.3 for an early metal's d and 0.7 for a metal's p."}, "notes": ["Our DFT code projects the states on free atoms' orbitals, made orthogonal by Löwdin's method, and our own script averages over energy, so counts and shares are approximate.", "A shell's centre is the mean energy of the middle 80% of its filled states, over all its element's atoms, and its marks are the means around their 10% and 90% points. Its count includes its share of the bonds, so a formally empty shell has one too.", "Energies are from the Fermi level, and states are counted down to −12 eV, or −17 for La 5d. A shell may have gaps between its marks, so its centre is a mean and needn't be a level. Weight in a distant band can pull a mark far out, and the centre too.", "Densities of states are of both spins, and are converged to about 5%, except beside narrow peaks and in dips. Those at the Fermi level are averaged over about 0.1 eV, so beside a steep edge they take in its tail.", "The rest of the states lies in shells that aren't named, such as most elements' outer s, or in no orbital, as between the atoms. Most metals' empty p shells aren't projected on, so their neighbours' counts and shares take in part of that weight.", "The d shell of La is wide enough to take in part of the neighbours' states, so its weight in the filled states and at the Fermi level can be too high.", "The f shell of La is empty in the free atom, so its count is mixed in from other states, and its weight in the filled states and at the Fermi level depends much on the projection.", "These states are calculated without spin–orbit coupling, which would split Au 5d.", "The remaining notes are on the crystal's structure and ground state.", "r²SCAN puts the magnetic metals Cr, Fe and Co too low in energy beside many of their compounds, so one that has been made can seem unstable, most of all where that element is among its competing phases.", "r²SCAN can give a metal moments that are too large, or that the real one lacks, and can choose the wrong order."], "caution": "The crystal's structure or ground state is in some doubt; see the notes after the results.", "structure": {"cell": {"a": 7.945, "c": 13.562}, "sites": [["La", "4c", 0, 0, 0], ["La", "16l", 0.16, 0.66, 0.1347], ["Co", "8h", 0.3682, 0.8682, 0], ["Au", "4a", 0, 0, 0.25]], "relaxed_in": "r²SCAN", "starting_structure": "a calculated one from the Alexandria database"}, "values": {"filled_shells": {"La 5d": {"electrons_per_atom": 2.3, "centre_eV": -1.56, "lower_mark_eV": -3.9, "upper_mark_eV": -0.3}, "La 4f": {"electrons_per_atom": 0.2, "centre_eV": -1.15, "lower_mark_eV": -3.2, "upper_mark_eV": -0.2}, "Co 3d": {"electrons_per_atom": 7.8, "centre_eV": -1.68, "lower_mark_eV": -2.4, "upper_mark_eV": -0.7}, "Au 5d": {"electrons_per_atom": 9.6, "centre_eV": -4.77, "lower_mark_eV": -4.9, "upper_mark_eV": -4.7}}, "states_at_the_fermi_level_per_eV_per_atom": 0.72, "mean_states_per_eV_per_atom_in_ranges_from_the_fermi_level": {"−1.5 to 0 eV": 1.25, "−0.3 to 0 eV": 0.9, "0 to 0.3 eV": 0.87, "0 to 1.5 eV": 1.35}, "shares_at_the_fermi_level_percent": {"La 5d": 61, "Co 3d": 14, "La 4f": 7, "Au 5d": 1, "the rest": 17}, "states_at_the_fermi_level_per_eV_per_atom_of_its_element": {"La 5d": 0.7, "La 4f": 0.081, "Co 3d": 0.42, "Au 5d": 0.033}}, "ground_state": {"method": "r²SCAN", "program": "our DFT code", "energy_above_hull_meV_per_atom": 68, "magnetic_order": "antiferromagnetic"}, "notes_on_the_results": {"notes": ["Within 1.5 eV of the Fermi level the density of states, per eV and atom and averaged over about 0.1 eV, is highest (1.90) at +1.00 eV. Within 1.5 eV of the Fermi level it is lowest (0.72) at the Fermi level.", "The remaining notes are on the crystal's structure and ground state.", "In its magnetic order, a distortion strains the crystal by up to 0.6% and shifts atoms by up to 0.03 Å, which is averaged out in the structure that is given."]}, "run_times": {"this_property": ["Our DFT code, r²SCAN single point with density of states, with its SCF unconverged (32 atoms, 4×4×4 k-mesh, 384-point k-mesh for the density of states, spin-polarised): 8.5 min on 16 vCPUs (AMD EPYC).", "Our DFT code, r²SCAN single point with density of states (32 atoms, 4×4×4 k-mesh, 384-point k-mesh for the density of states, spin-polarised): 18 min on 32 vCPUs (Intel Xeon).", "Together these used 12 vCPU-hours."]}}